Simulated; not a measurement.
{"material": "amorphous SiO₂/largely crystalline HfO₂ with an oxide layer of 75% Lu and 25% Al", "family": "dipole layers between amorphous silica and largely crystalline hafnia", "design": {"dopant": "Al", "codopant": "Lu", "share": 75}, "added_cations_1e14_per_cm2": {"Al": 1.81, "Lu": 5.44}, "method": "Learned potentials made this structure. NEP89 quenched the two films, and PET-MAD relaxed them, and then, with every mass set to 25 u, melted the middle of the stack at 5000 K, held it at 3200 K for 4.5 ps, cooled it to 1400 K in 9 ps and then to 100 K, and relaxed it. r²SCAN at 500 eV (PAW, Γ point, dipole correction) then relaxed it for up to 12 steps, towards 0.12 eV/Å. Atoms tagged 0 stayed where the potentials put them, and those tagged 2 moved as one body. The undoped stacks' and crystalline oxides' values were calculated beforehand in the DFT code, with the same PAW files. A threshold shift is the vacuum step of a blank, which is the same stack with a layer of HfO₂, less this stack's.", "check_against_measurements": "This method missed its check: for six elements, differences between mean shifts were 0.32 V off, where 0.25 was allowed and predicting no change gives 0.44. That supports a large change's direction, and not its size. The other quantities are unchecked. Measured with Al alone, in other stacks: +40 mV for each 10¹⁴/cm² (Suarez-Segovia et al., IEEE Electron Device Letters), and +0.12 V for 0.56 nm of its oxide (Zheng et al., IEEE Transactions on Electron Devices, 2022). No measured shift was compared for Lu.", "limits": "There is no silicon channel, gate metal or fixed charge, and the layer was put at the interface by hand. The potentials have no explicit long-range electrostatics. PET-MAD's energies favour large dipoles more than r²SCAN's do, so it probably exaggerates differences between layers. The slab's free faces can set its gap. The melt's height is fixed by an assumed volume for each oxide, which the added thickness mostly repeats.", "note": "This is one small glass. Its step scatters from glass to glass by 0.6 to 1.2 V, depending on the layer, so only the mean of many is a prediction. A state's shares are as the DFT code divides it among the atoms, and another division would give other shares.", "zero_of_the_shifts": "The blank only adds HfO₂ to HfO₂, which should shift nothing, yet its vacuum step lies 0.26 ± 0.05 V from that of the stack with no layer, for an unknown cause. So the zero of these shifts is unsure by about that much, and those from the blank were mostly more negative than the measured ones. This layer's mean shift is negative from the blank and positive from the stack with no layer, so the calculation doesn't show which way it moves a threshold.", "threshold_shift_of_all_cells_V": {"mean": -0.116, "standard_error": 0.075, "cells": 128, "mean_from_the_stack_with_no_layer": 0.149}, "r2SCAN": {"vacuum_step_hafnia_less_silica_eV": -0.852, "slab_gap_eV": 4.177, "highest_filled_state_shares": {"O": 0.92, "Si": 0.03, "Hf": 0.0, "Lu": 0.05, "Al": 0.0}, "lowest_empty_state_shares": {"O": 0.4, "Si": 0.0, "Hf": 0.59, "Lu": 0.01, "Al": 0.0}, "threshold_shift_V": -0.124, "largest_force_left_eV_per_angstrom": 0.109, "dopants": {"Al": {"effective_coordination_number": 3.94, "oxygen_bond_angstrom": 1.778, "share_of_its_oxygens_on_Si": 1.0, "share_of_its_oxygens_on_Hf": 0.12}, "Lu": {"effective_coordination_number": 5.2, "oxygen_bond_angstrom": 2.201, "share_of_its_oxygens_on_Si": 0.62, "share_of_its_oxygens_on_Hf": 0.58}}, "Si_O_Si_bridges": 36, "oxygens_on_one_Si": 24, "O_O_bonds": 0}, "structure_from_the_learned_potentials": {"cell_angstrom": [10.5, 10.5, 29.0], "elements": "O O O O O O Si O Si Si Si O O O O O Si Si Si O O O O O O Si Si Si O O O Si O O O O Si O O O O Si O O O O Si Si O O Si Si O O Si O O O O O Si Si Si Si O O O Si O O O Si O O Hf O O Hf O Hf O O O Hf O Hf O O O O Hf O Hf Hf Hf Hf O O O O O O Hf O O O Hf O Hf O O O O Hf O O Hf Hf O O O Hf O O Hf O Hf O O O Hf Hf O O O Hf Hf O O O O Hf O O Lu O O O O O Lu Al O O O Lu O O Al Lu Lu O Lu O", "tags": "10111001101101000101001001100010000101111001000010001111001111100101010121112212222122111221211121121122211112112222121221122112211122122111222111111111111111111111", "positions_angstrom": [[8.04, 2.784, 9.693], [5.072, 6.774, 6.505], [5.236, 6.373, 10.079], [9.676, 4.626, 9.435], [3.775, 0.271, 13.701], [7.881, 7.636, 6.168], [1.552, 8.604, 6.51], [6.918, 8.128, 10.999], [4.942, 4.937, 9.333], [4.148, 9.952, 6.343], [7.473, 0.631, 11.568], [4.501, 3.932, 10.564], [2.979, 3.093, 6.412], [0.078, 6.804, 12.264], [3.766, 5.393, 8.235], [9.77, 1.144, 8.6], [4.413, 2.364, 6.644], [6.764, 8.466, 12.572], [8.202, 1.289, 9.003], [6.358, 4.392, 8.7], [1.189, 4.68, 7.994], [5.832, 3.13, 6.336], [0.472, 4.474, 16.216], [2.469, 7.542, 7.375], [9.342, 5.638, 5.447], [6.854, 4.592, 15.016], [3.354, 1.791, 14.011], [9.357, 4.074, 5.893], [6.7, 7.83, 8.359], [0.802, 9.751, 7.374], [0.817, 9.621, 12.746], [0.252, 5.694, 8.855], [4.373, 0.968, 5.795], [9.897, 6.681, 7.854], [2.63, 5.498, 5.912], [7.788, 5.905, 9.933], [3.447, 0.871, 8.797], [6.443, 1.875, 11.726], [0.553, 10.147, 10.158], [10.166, 3.923, 13.723], [4.024, 2.15, 15.469], [7.42, 2.819, 6.616], [1.883, 1.278, 8.614], [1.733, 4.547, 12.073], [0.444, 3.66, 5.805], [4.423, 2.023, 8.232], [1.805, 4.212, 6.537], [0.62, 0.262, 8.613], [6.738, 10.107, 12.611], [3.784, 10.035, 7.935], [9.432, 7.019, 6.314], [6.34, 7.835, 6.782], [5.301, 8.085, 13.189], [1.179, 6.318, 9.995], [6.684, 7.073, 9.817], [6.737, 3.011, 14.949], [8.34, 2.939, 5.207], [7.462, 1.465, 7.549], [5.882, 5.413, 13.864], [3.912, 0.911, 10.366], [1.349, 6.133, 11.618], [10.027, 4.976, 14.904], [8.082, 9.267, 16.208], [3.541, 6.37, 6.96], [8.438, 3.956, 7.291], [7.504, 0.219, 9.962], [2.795, 9.296, 5.638], [8.041, 4.39, 9.251], [5.598, 9.187, 6.218], [9.075, 0.498, 11.932], [0.24, 7.899, 5.771], [0.221, 0.252, 11.685], [7.783, 3.08, 21.774], [1.293, 7.193, 17.832], [10.39, 4.571, 18.211], [3.127, 4.878, 14.886], [7.782, 10.081, 21.775], [3.944, 1.327, 22.272], [9.027, 3.248, 18.032], [1.278, 6.576, 23.367], [7.826, 1.329, 23.732], [10.31, 6.578, 21.973], [10.31, 3.077, 21.975], [7.924, 3.101, 19.63], [2.573, 4.826, 23.743], [1.279, 3.076, 23.367], [6.689, 4.686, 19.312], [6.631, 8.325, 16.13], [8.955, 1.315, 20.185], [7.826, 4.828, 23.73], [6.533, 3.075, 23.361], [3.581, 8.17, 19.99], [9.196, 4.827, 22.259], [7.727, 10.296, 19.673], [2.621, 3.461, 16.329], [5.27, 8.754, 17.825], [0.132, 1.326, 23.788], [1.197, 4.829, 19.773], [6.083, 5.372, 16.257], [5.386, 1.325, 23.793], [2.798, 6.807, 12.068], [3.55, 9.973, 18.093], [1.279, 10.075, 23.368], [0.132, 4.827, 23.789], [2.532, 6.58, 21.786], [6.599, 1.671, 19.165], [4.835, 1.122, 18.408], [3.365, 7.746, 14.698], [2.662, 3.334, 19.554], [10.309, 10.076, 21.976], [0.274, 6.439, 14.823], [0.686, 10.1, 18.499], [5.057, 10.076, 21.98], [6.533, 6.575, 23.361], [2.573, 1.329, 23.744], [5.386, 8.325, 23.792], [2.215, 6.635, 19.654], [9.196, 1.326, 22.26], [9.524, 8.517, 16.075], [2.531, 3.081, 21.784], [7.784, 6.58, 21.774], [7.838, 6.408, 19.628], [3.785, 4.986, 20.078], [2.574, 8.328, 23.741], [3.945, 8.326, 22.27], [8.761, 8.396, 20.02], [10.188, 8.409, 18.3], [5.386, 4.826, 23.792], [7.825, 8.328, 23.729], [6.207, 7.198, 18.787], [2.267, 9.824, 19.645], [5.329, 7.072, 15.091], [0.132, 8.325, 23.789], [5.057, 3.076, 21.98], [0.982, 8.164, 20.08], [6.533, 10.075, 23.362], [9.197, 8.326, 22.259], [1.453, 2.915, 18.013], [3.386, 1.332, 20.019], [4.301, 7.207, 16.929], [5.057, 6.575, 21.978], [3.944, 4.826, 22.271], [2.531, 10.082, 21.785], [9.089, 4.781, 20.192], [3.147, 8.828, 12.959], [9.278, 6.392, 18.217], [4.002, 2.696, 12.78], [5.808, 9.868, 19.428], [1.881, 2.446, 14.3], [5.611, 0.178, 16.816], [6.128, 1.035, 14.901], [0.936, 3.133, 12.885], [7.895, 10.486, 15.215], [4.125, 3.0, 18.016], [0.853, 1.717, 11.893], [3.849, 4.943, 12.803], [7.897, 7.87, 13.504], [2.878, 5.112, 17.54], [4.778, 2.234, 11.193], [5.036, 5.357, 18.137], [2.164, 6.536, 15.992], [8.41, 5.136, 15.134], [9.94, 8.096, 13.749], [8.219, 9.612, 17.832]]}, "structure_after_r2SCAN": {"cell_angstrom": [10.5, 10.5, 29.0], "elements": "O O O O O O Si O Si Si Si O O O O O Si Si Si O O O O O O Si Si Si O O O Si O O O O Si O O O O Si O O O O Si Si O O Si Si O O Si O O O O O Si Si Si Si O O O Si O O O Si O O Hf O O Hf O Hf O O O Hf O Hf O O O O Hf O Hf Hf Hf Hf O O O O O O Hf O O O Hf O Hf O O O O Hf O O Hf Hf O O O Hf O O Hf O Hf O O O Hf Hf O O O Hf Hf O O O O Hf O O Lu O O O O O Lu Al O O O Lu O O Al Lu Lu O Lu O", "tags": "10111001101101000101001001100010000101111001000010001111001111100101010121112212222122111221211121121122211112112222121221122112211122122111222111111111111111111111", "positions_angstrom": [[8.058, 2.781, 9.702], [5.072, 6.774, 6.505], [5.224, 6.342, 10.065], [9.682, 4.637, 9.46], [3.6, 0.334, 13.547], [7.881, 7.636, 6.168], [1.552, 8.604, 6.51], [6.822, 8.166, 10.932], [4.942, 4.918, 9.306], [4.148, 9.952, 6.343], [7.367, 0.626, 11.522], [4.448, 3.908, 10.5], [2.979, 3.093, 6.412], [0.04, 7.034, 12.09], [3.766, 5.393, 8.235], [9.77, 1.144, 8.6], [4.413, 2.364, 6.644], [6.573, 8.48, 12.491], [8.202, 1.289, 9.003], [6.369, 4.378, 8.695], [1.189, 4.68, 7.994], [5.832, 3.13, 6.336], [0.149, 4.461, 15.913], [2.469, 7.542, 7.375], [9.342, 5.638, 5.447], [6.555, 4.573, 14.809], [3.103, 1.836, 13.854], [9.357, 4.074, 5.893], [6.7, 7.83, 8.359], [0.802, 9.751, 7.374], [0.745, 9.755, 12.709], [0.252, 5.694, 8.855], [4.373, 0.968, 5.795], [9.897, 6.681, 7.854], [2.63, 5.498, 5.912], [7.772, 5.9, 9.946], [3.447, 0.871, 8.797], [6.378, 1.903, 11.686], [0.508, 10.111, 10.131], [9.866, 4.008, 13.396], [3.68, 2.163, 15.348], [7.42, 2.819, 6.616], [1.883, 1.278, 8.614], [1.554, 4.639, 11.919], [0.444, 3.66, 5.805], [4.423, 2.023, 8.232], [1.805, 4.212, 6.537], [0.62, 0.262, 8.613], [6.524, 10.122, 12.495], [3.784, 10.035, 7.935], [9.432, 7.019, 6.314], [6.34, 7.835, 6.782], [5.098, 8.095, 13.056], [1.19, 6.424, 9.893], [6.66, 7.058, 9.801], [6.411, 2.999, 14.734], [8.34, 2.939, 5.207], [7.462, 1.465, 7.549], [5.661, 5.417, 13.632], [3.886, 0.879, 10.362], [1.27, 6.243, 11.51], [9.705, 4.998, 14.631], [7.711, 9.224, 15.946], [3.541, 6.37, 6.96], [8.438, 3.956, 7.291], [7.443, 0.228, 9.92], [2.795, 9.296, 5.638], [8.044, 4.39, 9.276], [5.598, 9.187, 6.218], [8.958, 0.409, 11.919], [0.24, 7.899, 5.771], [0.11, 0.297, 11.605], [7.348, 3.059, 21.446], [0.932, 7.278, 17.515], [9.974, 4.553, 17.908], [2.933, 4.958, 14.69], [7.347, 10.06, 21.447], [3.509, 1.306, 21.943], [8.602, 3.251, 17.679], [0.844, 6.555, 23.038], [7.391, 1.308, 23.404], [9.876, 6.557, 21.645], [9.875, 3.056, 21.647], [7.509, 3.08, 19.285], [2.138, 4.805, 23.415], [0.844, 3.055, 23.039], [6.288, 4.683, 19.054], [6.282, 8.275, 15.877], [8.524, 1.304, 19.859], [7.391, 4.807, 23.402], [6.098, 3.054, 23.033], [3.189, 8.15, 19.642], [8.761, 4.806, 21.931], [7.288, 10.294, 19.365], [2.256, 3.513, 16.101], [4.849, 8.751, 17.576], [-0.302, 1.305, 23.459], [0.777, 4.83, 19.476], [5.752, 5.334, 16.037], [4.952, 1.304, 23.464], [2.738, 6.844, 11.94], [3.128, 9.971, 17.756], [0.844, 10.054, 23.039], [-0.303, 4.806, 23.461], [2.098, 6.559, 21.457], [6.194, 1.67, 18.759], [4.41, 1.134, 18.041], [3.052, 7.867, 14.52], [2.243, 3.336, 19.27], [9.874, 10.055, 21.648], [-0.07, 6.467, 14.588], [0.271, 10.125, 18.216], [4.622, 10.055, 21.652], [6.098, 6.554, 23.032], [2.139, 1.308, 23.416], [4.951, 8.304, 23.464], [1.81, 6.62, 19.318], [8.761, 1.306, 21.931], [9.191, 8.535, 15.839], [2.096, 3.06, 21.456], [7.349, 6.559, 21.446], [7.455, 6.4, 19.314], [3.376, 4.974, 19.791], [2.139, 8.308, 23.413], [3.51, 8.305, 21.942], [8.356, 8.384, 19.725], [9.795, 8.421, 18.025], [4.951, 4.805, 23.464], [7.39, 8.307, 23.401], [5.824, 7.207, 18.53], [1.863, 9.816, 19.318], [4.981, 7.025, 14.901], [-0.303, 8.304, 23.461], [4.622, 3.055, 21.652], [0.576, 8.147, 19.777], [6.098, 10.054, 23.033], [8.762, 8.305, 21.931], [1.054, 2.918, 17.719], [2.978, 1.312, 19.685], [3.936, 7.161, 16.7], [4.623, 6.554, 21.65], [3.509, 4.805, 21.943], [2.096, 10.061, 21.457], [8.699, 4.744, 19.855], [2.937, 8.904, 12.78], [8.91, 6.39, 17.91], [3.848, 2.723, 12.674], [5.36, 9.917, 19.136], [1.624, 2.513, 14.045], [5.219, 0.116, 16.514], [5.806, 1.01, 14.633], [0.693, 3.233, 12.642], [7.565, 10.474, 14.989], [3.723, 3.059, 17.766], [0.635, 1.808, 11.657], [3.72, 4.953, 12.606], [7.726, 7.9, 13.398], [2.44, 5.159, 17.336], [4.714, 2.234, 11.162], [4.644, 5.351, 17.904], [1.838, 6.584, 15.732], [8.106, 5.103, 14.931], [9.752, 8.23, 13.61], [7.806, 9.561, 17.564]]}, "run_times": ["melt and quench of 2 cells with the learned potential PET-MAD, 64 runs (164 atoms): 2,341 to 5,345 s each on 4 vCPUs (AMD EPYC, Intel Xeon).", "r²SCAN relaxation, 128 runs (164 atoms): 129 to 1,800 s each on 16 vCPUs (AMD EPYC, Intel Xeon).", "HSE06 single point, 4 runs (164 atoms): 453 to 1,175 s each on 16 vCPUs (AMD EPYC, Intel Xeon)."]}